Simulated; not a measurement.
{"formula": "Sr6CuRu2O12", "space_group": "C2/m", "property": "magnetic ordering temperature, exchange couplings and magnons", "method": {"name": "r²SCAN linear response, with a classical Monte Carlo", "program": "The DFT code and UppASD 6.0.2"}, "notes": ["The spins are turned slightly, with all the electrons free to relax, and the energy is mapped on E = −Σ J e·e over pairs of unit vectors, so a positive J favours parallel spins.", "The magnons are from linear spin-wave theory without anisotropy.", "The response leaves out the U with which the crystal was relaxed.", "The Curie–Weiss temperature is much rougher than an ordering temperature, and can have the wrong sign where couplings compete.", "A coupling's neighbours are the number of such pairs that an atom of its first site has, on average.", "An element's sites are numbered as they come in the structure.", "The remaining notes are on the crystal's structure and ground state.", "r²SCAN+U can choose the wrong magnetic order, or give one to a crystal that really has none.", "Where Cu is beyond divalent, the gap and the moments can be false: r²SCAN with a U gave both to LaCuO₃, whose films are paramagnetic metals (Wang et al., arXiv:2504.07369, 2025)."], "caution": "Some of these results are doubtful; see the notes after them.", "values": {"neel_temperature_K": 112, "mean_field_temperature_K": 338, "curie_weiss_temperature_K": -287, "model_keeps_the_order": true, "magnon_bandwidth_meV": 99, "fastest_magnon_speed_km_per_s": 22, "slowest_magnon_speed_km_per_s": 5.7, "mean_spins_with_what_they_induce_μB": {"Cu": 0.98, "Ru": 2.81}, "chief_couplings": [{"pair": "Ru–Ru", "distance_Å": 3.93, "neighbours": 2, "spins": "opposed", "J_meV": -42.4}, {"pair": "Ru–Ru", "distance_Å": 5.57, "neighbours": 2, "spins": "parallel", "J_meV": -1.0}, {"pair": "Ru–Ru", "distance_Å": 5.6, "neighbours": 1, "spins": "parallel", "J_meV": -2.0}, {"pair": "Cu–Ru", "distance_Å": 3.95, "neighbours": 4, "spins": "parallel", "J_meV": 9.3}, {"pair": "Cu–Ru", "distance_Å": 6.82, "neighbours": 4, "spins": "opposed", "J_meV": -0.22}, {"pair": "Cu–Ru", "distance_Å": 6.82, "neighbours": 2, "spins": "parallel", "J_meV": 0.03}]}, "structure": {"cell": {"a": 16.726, "b": 5.575, "c": 6.817, "beta": 114.09}, "sites": [["Sr", "4i", 0.1128, 0, 0.7086], ["Sr", "4i", 0.2079, 0, 0.2879], ["Sr", "4i", 0.4522, 0, 0.7169], ["Cu", "2a", 0, 0, 0], ["Ru", "4i", 0.3329, 0, 0.0014], ["O", "4e", 0.25, 0.25, 0], ["O", "4i", 0.0536, 0, 0.3209], ["O", "4i", 0.2788, 0, 0.6808], ["O", "4i", 0.385, 0, 0.3206], ["O", "8j", 0.0879, 0.2615, -0.0006]], "relaxed_in": "r²SCAN+U (U = 3 eV on Cu)", "starting_structure": "a guess, made by putting other elements into another crystal's structure, and relaxing or resizing it with learned potentials"}, "ground_state": {"method": "r²SCAN+U", "program": "dft", "energy_above_hull_meV_per_atom": 0, "magnetic_order": "antiferromagnetic"}, "notes_on_the_results": {"notes": ["In this calculation it is an insulator. The moments on O2 (0.13 μB), O3 (0.11 μB), O4 (0.12 μB) and O5 (0.21 μB) count as induced, and not as spins. Induced moments are by Hirshfeld's partitioning.", "All of one atom's couplings add up to: Cu +35.1, Ru +98.2 meV. In such a sum each counts as positive where it favours this order. The model fades them out between 7 and 14 Å, and each sum is of the faded ones, though the chief couplings are given whole. In the model, parallel spins lie 57 meV per spin above this order, with the structure held.", "In the model this order is stable against every small turn, so no spiral, canting or other order lies lower.", "In one direction its order has next to no stiffness, since its layers or chains are hardly coupled or since couplings cancel, and a lone layer or chain of such spins never quite orders. So the Monte Carlo's figure is only an estimate: the temperature at which the order spreads across the finite sample that was simulated, or across one of its layers. Whether and where the real crystal orders would depend on its anisotropy and on quantum fluctuations, which are left out.", "The response is on a k-mesh of 36 points, with a smearing of 0.05 eV.", "Moments on 4d and 5d elements, here Ru, often shrink when they're turned far, which this model leaves out.", "With the same couplings, quantum spins that all had one S would have mean-field and Curie–Weiss temperatures (S + 1)/S times as large as these classical ones. But the model's moments differ in size, and if the real spins do too, no such factor holds.", "On Cu, r²SCAN's magnons are probably too high, as Sr₂CuO₂Cl₂'s are by nearly half.", "The remaining notes are on the crystal's structure and ground state.", "The crystal has moments on Ru, which has no U, and in our tests on such compounds the gap in r²SCAN+U was typically a third of HSE06's.", "The ground state leaves out spin–orbit coupling, which is strong on Ru, and can change or remove the moments, and with them the order and any gap."]}, "run_times": {"this_property": ["r²SCAN single point (42 atoms, 30 k-points, spin-polarised, light settings): 33 s on 16 vCPUs (AMD EPYC).", "r²SCAN single point with exchange couplings (42 atoms, 36 k-points, spin-polarised): 3.3 min on 16 vCPUs (Intel Xeon).", "UppASD, classical Heisenberg Monte Carlo temperature scan with the model's ground state and spin waves (6 spins and 354 couplings per cell, supercells of some thousands of spins): 2.0 min on 2 vCPUs (AMD EPYC).", "Together these used 66 vCPU-minutes."]}}